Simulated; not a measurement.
{"material": "amorphous SiO₂/largely crystalline HfO₂ with an oxide layer of 75% Ta and 25% Nb", "family": "dipole layers between amorphous silica and largely crystalline hafnia", "design": {"dopant": "Ta", "codopant": "Nb", "share": 25}, "added_cations_1e14_per_cm2": {"Nb": 1.81, "Ta": 5.44}, "method": "Learned potentials made this structure. NEP89 quenched the two films, and PET-MAD relaxed them, and then, with every mass set to 25 u, melted the middle of the stack at 5000 K, held it at 3200 K for 4.5 ps, cooled it to 1400 K in 9 ps and then to 100 K, and relaxed it. r²SCAN at 500 eV (PAW, Γ point, dipole correction) then relaxed it for up to 12 steps, towards 0.12 eV/Å. Atoms tagged 0 stayed where the potentials put them, and those tagged 2 moved as one body. The undoped stacks' and crystalline oxides' values were calculated beforehand in the DFT code, with the same PAW files. A threshold shift is the vacuum step of a blank, which is the same stack with a layer of HfO₂, less this stack's.", "check_against_measurements": "This method missed its check: for six elements, differences between mean shifts were 0.32 V off, where 0.25 was allowed and predicting no change gives 0.44. That supports a large change's direction, and not its size. The other quantities are unchecked. No measured shift was compared for Nb.", "limits": "There is no silicon channel, gate metal or fixed charge, and the layer was put at the interface by hand. The potentials have no explicit long-range electrostatics. PET-MAD's energies favour large dipoles more than r²SCAN's do, so it probably exaggerates differences between layers. The slab's free faces can set its gap. The melt's height is fixed by an assumed volume for each oxide, which the added thickness mostly repeats.", "note": "This is one small glass. Its step scatters from glass to glass by 0.6 to 1.2 V, depending on the layer, so only the mean of many is a prediction. A state's shares are as the DFT code divides it among the atoms, and another division would give other shares.", "zero_of_the_shifts": "The blank only adds HfO₂ to HfO₂, which should shift nothing, yet its vacuum step lies 0.26 ± 0.05 V from that of the stack with no layer, for an unknown cause. So the zero of these shifts is unsure by about that much, and those from the blank were mostly more negative than the measured ones. This layer's mean shift is negative from the blank and positive from the stack with no layer, so the calculation doesn't show which way it moves a threshold.", "threshold_shift_of_all_cells_V": {"mean": -0.196, "standard_error": 0.076, "cells": 127, "mean_from_the_stack_with_no_layer": 0.067}, "r2SCAN": {"vacuum_step_hafnia_less_silica_eV": -0.992, "slab_gap_eV": 3.473, "highest_filled_state_shares": {"O": 0.95, "Si": 0.02, "Hf": 0.02, "Ta": 0.01, "Nb": 0.0}, "lowest_empty_state_shares": {"O": 0.33, "Si": 0.02, "Hf": 0.02, "Ta": 0.21, "Nb": 0.42}, "threshold_shift_V": -0.593, "largest_force_left_eV_per_angstrom": 0.408, "dopants": {"Nb": {"effective_coordination_number": 4.53, "oxygen_bond_angstrom": 1.907, "share_of_its_oxygens_on_Si": 0.3, "share_of_its_oxygens_on_Hf": 0.2}, "Ta": {"effective_coordination_number": 4.85, "oxygen_bond_angstrom": 1.93, "share_of_its_oxygens_on_Si": 0.21, "share_of_its_oxygens_on_Hf": 0.59}}, "Si_O_Si_bridges": 42, "oxygens_on_one_Si": 12, "O_O_bonds": 0}, "structure_from_the_learned_potentials": {"cell_angstrom": [10.5, 10.5, 30.0], "elements": "O O Si O O O O Si O O O Si O O O Si O Si Si O O O O O O O Si O Si Si O O O Si O O Si O Si O Si O O O O Si O O Si O Si O O O O Si O O Si O O Si Si O O Si Si O Si Si O O O Hf O Hf O Hf Hf Hf Hf Hf O O O O O Hf O O O O O O O Hf O Hf O Hf O Hf O O Hf O Hf O Hf O O O Hf O O O O Hf O O O O O Hf O Hf Hf O O O Hf O Hf O O O O Hf O Hf O O O O O O O O Ta O Nb O O O O Ta O O Ta O O O O Ta Ta Ta Nb O O O O O", "tags": "0111011001111001111101001101100101010000011001100000110001111011000011011112221212222212111212112221222111221211112221221212112112111111222221211111111111111111111111111111", "positions_angstrom": [[8.967, 6.445, 8.414], [6.832, 5.04, 15.698], [2.506, 2.742, 11.73], [5.064, 6.826, 9.89], [9.405, 0.626, 8.301], [8.985, 3.562, 14.732], [8.876, 4.4, 10.323], [9.169, 3.607, 6.546], [5.308, 5.463, 5.587], [5.54, 3.795, 13.829], [3.953, 9.856, 12.349], [7.46, 7.269, 12.094], [1.453, 9.295, 12.264], [7.286, 8.563, 8.178], [1.901, 3.538, 7.828], [0.695, 0.232, 12.358], [8.151, 8.38, 13.025], [2.035, 4.324, 9.236], [9.326, 0.264, 9.853], [2.801, 9.568, 9.969], [4.008, 9.13, 7.667], [3.601, 4.746, 9.382], [6.119, 5.39, 8.019], [0.86, 5.498, 9.088], [3.216, 7.507, 11.601], [5.817, 0.971, 11.647], [3.455, 10.267, 8.663], [7.727, 3.228, 12.304], [2.845, 9.069, 11.509], [6.698, 5.622, 6.468], [3.082, 10.198, 5.505], [8.402, 1.517, 10.375], [2.336, 0.606, 7.839], [7.909, 3.053, 10.686], [7.866, 4.524, 6.12], [1.756, 1.469, 12.364], [9.377, 0.523, 6.674], [7.292, 7.122, 6.112], [1.704, 3.716, 6.225], [3.676, 7.601, 5.372], [1.979, 0.696, 6.244], [2.067, 2.079, 18.944], [0.012, 0.402, 10.914], [3.804, 6.419, 7.552], [4.608, 0.813, 9.185], [4.171, 4.578, 13.38], [6.359, 2.92, 10.019], [8.884, 2.026, 6.221], [8.414, 7.812, 9.089], [9.402, 3.874, 8.131], [4.685, 5.792, 8.743], [0.396, 0.261, 6.096], [1.621, 3.511, 10.584], [2.927, 3.594, 13.035], [2.661, 4.949, 5.662], [9.754, 5.168, 9.036], [0.123, 4.007, 5.863], [1.132, 4.339, 15.135], [5.069, 0.333, 12.929], [4.583, 5.328, 12.012], [7.881, 7.183, 10.54], [7.172, 8.71, 6.544], [10.155, 4.153, 15.751], [3.868, 2.437, 10.952], [8.358, 9.813, 6.175], [4.127, 9.036, 6.051], [3.829, 6.07, 5.969], [2.122, 2.226, 5.668], [4.66, 6.821, 11.452], [5.212, 1.789, 10.374], [5.762, 9.239, 5.878], [9.205, 9.109, 9.714], [6.282, 7.598, 15.357], [7.508, 3.284, 19.251], [2.284, 9.967, 19.124], [3.924, 9.501, 23.094], [0.422, 5.62, 24.573], [2.171, 1.664, 24.197], [0.649, 8.61, 19.326], [7.419, 4.257, 23.104], [2.602, 5.3, 16.182], [2.172, 6.917, 24.202], [9.162, 5.667, 22.622], [7.424, 8.065, 24.628], [9.16, 0.416, 22.61], [0.422, 8.062, 24.624], [3.955, 9.791, 21.029], [0.422, 4.254, 23.099], [9.235, 9.277, 19.476], [9.545, 0.975, 16.389], [7.342, 1.872, 20.817], [5.675, 8.386, 22.813], [7.277, 4.532, 20.97], [2.171, 5.666, 22.618], [6.213, 4.934, 18.608], [2.225, 5.926, 20.439], [7.419, 2.812, 24.626], [7.421, 9.503, 23.094], [9.168, 3.14, 22.81], [7.284, 8.695, 19.123], [9.171, 8.387, 22.81], [0.421, 9.502, 23.095], [7.416, 0.37, 24.568], [0.514, 4.543, 20.868], [3.916, 8.534, 19.459], [0.62, 9.83, 21.003], [9.167, 1.666, 24.196], [5.67, 3.14, 22.812], [3.693, 3.212, 19.101], [5.673, 5.669, 22.62], [4.023, 4.49, 20.688], [5.513, 2.199, 18.966], [0.315, 3.316, 19.112], [4.564, 0.806, 16.69], [3.923, 0.367, 24.567], [2.173, 3.137, 22.807], [0.422, 2.81, 24.619], [9.014, 0.604, 20.461], [5.669, 0.417, 22.608], [3.922, 8.061, 24.624], [7.58, 7.089, 20.453], [2.172, 8.387, 22.81], [7.207, 9.766, 20.996], [5.673, 6.916, 24.206], [5.579, 7.419, 18.921], [5.789, 5.944, 20.459], [5.67, 1.663, 24.197], [3.766, 1.785, 20.712], [10.044, 6.94, 18.586], [0.414, 0.369, 24.566], [5.653, 0.724, 20.536], [7.572, 0.312, 18.75], [9.325, 6.009, 20.493], [2.319, 7.4, 18.986], [0.531, 7.111, 20.829], [0.448, 1.744, 20.733], [7.418, 5.62, 24.584], [9.17, 6.917, 24.206], [3.918, 2.809, 24.626], [3.922, 4.253, 23.101], [2.169, 0.414, 22.614], [7.126, 10.24, 16.133], [3.922, 5.619, 24.576], [3.618, 5.542, 14.522], [7.734, 7.457, 17.495], [5.864, 7.593, 12.186], [1.851, 0.756, 15.705], [6.159, 10.048, 13.781], [6.447, 0.941, 17.389], [3.995, 7.026, 20.846], [7.325, 8.901, 14.734], [2.206, 4.682, 18.746], [0.408, 9.105, 17.243], [1.267, 6.795, 16.339], [10.471, 3.455, 17.165], [3.417, 1.705, 15.618], [9.199, 2.116, 19.128], [5.397, 9.921, 18.853], [2.077, 0.761, 20.539], [7.218, 2.564, 17.189], [9.456, 5.641, 16.011], [9.085, 4.598, 19.124], [9.254, 8.651, 15.425], [6.214, 6.182, 17.005], [9.995, 7.279, 16.734], [7.418, 4.266, 13.883], [0.053, 10.322, 15.69], [3.434, 3.312, 16.655], [4.287, 1.348, 13.971], [7.682, 5.848, 12.937], [10.371, 0.198, 13.742], [4.368, 6.148, 16.949]]}, "structure_after_r2SCAN": {"cell_angstrom": [10.5, 10.5, 30.0], "elements": "O O Si O O O O Si O O O Si O O O Si O Si Si O O O O O O O Si O Si Si O O O Si O O Si O Si O Si O O O O Si O O Si O Si O O O O Si O O Si O O Si Si O O Si Si O Si Si O O O Hf O Hf O Hf Hf Hf Hf Hf O O O O O Hf O O O O O O O Hf O Hf O Hf O Hf O O Hf O Hf O Hf O O O Hf O O O O Hf O O O O O Hf O Hf Hf O O O Hf O Hf O O O O Hf O Hf O O O O O O O O Ta O Nb O O O O Ta O O Ta O O O O Ta Ta Ta Nb O O O O O", "tags": "0111011001111001111101001101100101010000011001100000110001111011000011011112221212222212111212112221222111221211112221221212112112111111222221211111111111111111111111111111", "positions_angstrom": [[8.967, 6.445, 8.414], [6.992, 5.545, 15.331], [2.824, 2.793, 11.648], [5.08, 6.867, 9.847], [9.405, 0.626, 8.301], [9.284, 3.932, 14.478], [8.983, 4.381, 10.352], [9.169, 3.607, 6.546], [5.308, 5.463, 5.587], [5.571, 3.786, 13.984], [4.293, 9.658, 12.223], [7.511, 7.235, 12.085], [1.681, 9.374, 12.333], [7.286, 8.563, 8.178], [1.901, 3.538, 7.828], [0.976, 0.324, 12.117], [8.28, 8.229, 13.071], [2.054, 4.351, 9.223], [9.476, 0.237, 9.837], [2.878, 9.515, 9.972], [4.008, 9.13, 7.667], [3.619, 4.751, 9.354], [6.119, 5.39, 8.019], [0.86, 5.498, 9.088], [3.263, 7.409, 11.599], [6.061, 0.813, 11.335], [3.455, 10.267, 8.663], [7.701, 3.179, 12.29], [3.017, 9.005, 11.51], [6.698, 5.622, 6.468], [3.082, 10.198, 5.505], [8.682, 1.497, 10.524], [2.336, 0.606, 7.839], [8.053, 3.005, 10.7], [7.866, 4.524, 6.12], [2.172, 1.412, 12.065], [9.377, 0.523, 6.674], [7.292, 7.122, 6.112], [1.704, 3.716, 6.225], [3.676, 7.601, 5.372], [1.979, 0.696, 6.244], [2.449, 2.73, 18.444], [0.347, 0.316, 10.645], [3.804, 6.419, 7.552], [4.608, 0.813, 9.185], [4.377, 4.688, 13.315], [6.615, 2.829, 9.835], [8.884, 2.026, 6.221], [8.414, 7.812, 9.089], [9.402, 3.874, 8.131], [4.685, 5.792, 8.743], [0.396, 0.261, 6.096], [1.811, 3.563, 10.627], [3.186, 3.526, 13.107], [2.661, 4.949, 5.662], [9.754, 5.168, 9.036], [0.123, 4.007, 5.863], [1.331, 4.992, 14.396], [5.38, 0.24, 12.673], [4.781, 5.233, 11.858], [7.886, 7.204, 10.521], [7.172, 8.71, 6.544], [10.477, 4.777, 15.223], [4.233, 2.64, 10.92], [8.358, 9.813, 6.175], [4.127, 9.036, 6.051], [3.829, 6.07, 5.969], [2.122, 2.226, 5.668], [4.739, 6.789, 11.42], [5.407, 1.784, 10.232], [5.762, 9.239, 5.878], [9.247, 9.096, 9.706], [6.112, 8.111, 15.126], [7.901, 3.929, 18.694], [2.657, 10.615, 18.59], [4.336, 10.195, 22.527], [0.835, 6.314, 24.007], [2.583, 2.359, 23.63], [0.995, 9.255, 18.791], [7.832, 4.951, 22.537], [2.674, 5.616, 15.867], [2.585, 7.611, 23.635], [9.574, 6.362, 22.055], [7.836, 8.759, 24.061], [9.572, 1.111, 22.044], [0.834, 8.757, 24.057], [4.359, 10.469, 20.458], [0.834, 4.948, 22.532], [9.606, 10.073, 18.753], [9.928, 1.549, 16.03], [7.764, 2.604, 20.307], [6.087, 9.081, 22.246], [7.762, 5.269, 20.409], [2.583, 6.36, 22.051], [6.549, 5.528, 18.166], [2.61, 6.603, 19.9], [7.832, 3.506, 24.059], [7.834, 10.197, 22.527], [9.581, 3.835, 22.243], [7.69, 9.407, 18.454], [9.583, 9.081, 22.243], [0.833, 10.196, 22.528], [7.828, 1.064, 24.001], [0.896, 5.218, 20.328], [4.282, 9.196, 18.888], [0.958, 10.509, 20.432], [9.58, 2.36, 23.629], [6.082, 3.834, 22.245], [4.094, 3.86, 18.554], [6.085, 6.363, 22.053], [4.408, 5.171, 20.147], [5.912, 2.869, 18.414], [0.729, 3.975, 18.636], [4.927, 1.451, 16.176], [4.336, 1.061, 24.0], [2.586, 3.832, 22.24], [0.834, 3.504, 24.052], [9.42, 1.3, 19.896], [6.081, 1.112, 22.041], [4.334, 8.756, 24.057], [7.952, 7.804, 19.78], [2.584, 9.082, 22.243], [7.635, 10.415, 20.421], [6.086, 7.61, 23.64], [5.948, 8.052, 18.262], [6.189, 6.624, 19.908], [6.082, 2.357, 23.63], [4.178, 2.446, 20.142], [10.263, 7.638, 18.093], [0.826, 1.064, 24.0], [6.105, 1.377, 19.967], [7.816, 1.106, 18.35], [9.658, 6.644, 19.925], [2.674, 8.058, 18.462], [0.881, 7.769, 20.274], [0.833, 2.423, 20.213], [7.831, 6.314, 24.017], [9.583, 7.612, 23.639], [4.331, 3.504, 24.059], [4.334, 4.948, 22.534], [2.581, 1.109, 22.047], [7.48, 10.682, 15.872], [4.334, 6.314, 24.009], [3.841, 5.83, 14.244], [8.047, 8.144, 16.702], [5.923, 7.543, 12.193], [2.204, 1.338, 15.207], [6.616, 10.211, 13.526], [6.741, 1.589, 16.858], [4.409, 7.713, 20.271], [7.601, 9.119, 14.69], [2.554, 5.316, 18.246], [0.869, 9.635, 16.72], [1.556, 7.267, 15.921], [11.152, 4.284, 16.636], [3.774, 2.256, 14.989], [9.609, 2.776, 18.513], [5.773, 10.545, 18.29], [2.48, 1.429, 19.983], [7.548, 3.183, 16.519], [9.69, 6.207, 15.502], [9.486, 5.231, 18.537], [9.643, 9.225, 15.001], [6.264, 6.754, 16.548], [10.318, 7.833, 16.216], [7.543, 4.311, 13.854], [0.428, 10.903, 15.293], [3.669, 3.758, 16.245], [4.578, 1.318, 13.545], [7.746, 5.75, 12.735], [10.541, 0.651, 13.372], [4.475, 6.463, 16.646]]}, "run_times": ["melt and quench of 2 cells with the learned potential PET-MAD, 64 runs (172 atoms): 3,466 to 6,627 s each on 4 vCPUs (AMD EPYC, Intel Xeon).", "r²SCAN relaxation, 128 runs (172 atoms): 137 to 808 s each on 16 vCPUs (AMD EPYC, Intel Xeon).", "HSE06 single point, 4 runs (172 atoms): 474 to 618 s each on 16 vCPUs (AMD EPYC)."]}